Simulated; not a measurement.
{"formula": "AgNi2RuO6", "space_group": "R3", "property": "effective masses", "method": {"name": "r²SCAN+U without spin–orbit coupling or phonons, as the bare bands' conductivity masses, averaged over each edge's carriers at 300 K", "program": "The DFT code and BoltzTraP2 26.3.1", "known_error": "We have no test on magnets, whose masses depend strongly on the functional and the U."}, "notes": ["A carrier's mass is the harmonic mean over directions.", "The distance to the next band is the least at one k-point, among the states within 0.1 eV of the edge.", "A density-of-states mass is that of one band with both spins which would hold as many carriers.", "The moments are held in their order, which a real crystal may have lost at 300 K. Another order, even of nearly the same energy, can halve or double a heavy mass.", "These masses can depend strongly on the U, and with the same U two codes differed by a quarter in one of our tests. Real carriers in such a crystal may hop as small polarons, which are left out.", "Coordinates of k are in the reciprocal axes of the conventional cell.", "The remaining notes are on the crystal's structure and ground state.", "r²SCAN+U can choose the wrong magnetic order, or give one to a crystal that really has none."], "caution": "Some of these results are doubtful; see the notes after them.", "values": {"electron_mass_mₑ": 2.0, "electron_masses_by_direction_mₑ": {"in the ab plane": 2.4, "along c": 1.5}, "electron_density_of_states_mass_mₑ": 3.7, "effective_density_of_conduction_states_at_300_K_per_cm3": 1.8e+20, "conduction_bottom_at": "near k = (0.34, −0.24, 0.98)", "distance_to_the_next_conduction_band_of_its_spin_eV": 0.23, "distance_to_the_conduction_bottom_of_the_other_spin_eV": 0.53, "hole_mass_mₑ": 1.7, "hole_masses_by_direction_mₑ": {"in the ab plane": 1.9, "along c": 1.5}, "hole_density_of_states_mass_mₑ": 3.8, "effective_density_of_valence_states_at_300_K_per_cm3": 1.8e+20, "valence_top_at": "near k = (0.52, −0.17, 0.08)", "distance_to_the_next_valence_band_of_its_spin_eV": 0.15, "distance_to_the_valence_top_of_the_other_spin_eV": 0.19}, "structure": {"cell": {"a": 5.136, "c": 14.003}, "sites": [["Ag", "3a", 0, 0, 0], ["Ni", "3a", 0, 0, 0.2038], ["Ni", "3a", 0, 0, 0.7073], ["Ru", "3a", 0, 0, 0.5067], ["O", "9b", 0.0023, 0.3485, 0.7778], ["O", "9b", 0.0597, 0.6915, 0.2689]], "relaxed_in": "r²SCAN+U (U = 2.4 eV on Ni)", "starting_structure": "a calculated one from the Alexandria database"}, "ground_state": {"method": "r²SCAN+U", "program": "dft", "energy_above_hull_meV_per_atom": 54, "magnetic_order": "ferrimagnetic"}, "notes_on_the_results": {"notes": ["HSE06 puts the conduction bottom at zone-boundary point k = (0, 0.5, 1), so the electrons' masses may differ from these.", "The gap of these bands, 0.30 eV, is well under HSE06's, 1.19, but HSE06 can overstate the gaps of such compounds, so either may be the nearer.", "The real crystal may be a metal, without these band edges.", "The remaining notes are on the crystal's structure and ground state.", "The crystal has moments on Ag and Ru, which have no U, and in our tests on such compounds the gap in r²SCAN+U was typically a third of HSE06's.", "The ground state leaves out spin–orbit coupling, which is strong on Ru, and can change or remove the moments, and with them the order and any gap."]}, "run_times": {"this_property": ["r²SCAN+U single point with band energies, 6 runs (10 atoms, 432 k-points, spin-polarised): from 14 s (bands at 1 k-point) to 35 s (bands at 320 k-points) on 16 vCPUs (AMD EPYC), summing to 2.6 min.", "BoltzTraP2, band interpolation and Boltzmann transport (10 atoms, 6 bands, 594 irreducible k-points): 12 s on 4 vCPUs (Intel Xeon).", "Together these used 42 vCPU-minutes."]}}